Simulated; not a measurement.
{"formula": "Sr5IrAu", "space_group": "C2/c", "property": "Mössbauer parameters", "of": {"nucleus": "197Au"}, "method": {"name": "r²SCAN", "program": "dft", "known_error": "Those of linear gold(I) were 11 to 38% too small, and those of square-planar gold(III) up to 1.9 mm/s off, most of all where the measured one is near zero."}, "notes": ["Spin–orbit coupling is left out, which can move the gradients at and beside Ir and Au. In our tests it moved some heavy elements' by next to nothing, and Bi's in Bi₂Se₃ by over half.", "The line was fitted to shifts from −1.47 to +2.45 mm/s, so one outside that range may be further off."], "values": {"sites": {"Au": {"isomer_shift_mm_per_s": null, "quadrupole_splitting_mm_per_s": 0.82, "Vzz_1e21_V_per_m2": 7.25, "asymmetry": 0.61, "Vzz_axis": "towards a neighbouring Sr"}}}, "structure": {"cell": {"a": 13.048, "b": 9.274, "c": 10.929, "beta": 113.69}, "sites": [["Sr", "4e", 0, 0.0962, 0.25], ["Sr", "8f", 0.0396, 0.3025, 0.963], ["Sr", "8f", 0.2406, 0.0598, 0.6383], ["Ir", "4a", 0, 0, 0], ["Au", "4e", 0, 0.4417, 0.25]], "relaxed_in": "r²SCAN", "starting_structure": "a calculated one from the Alexandria database"}, "ground_state": {"method": "r²SCAN", "program": "dft", "energy_above_hull_meV_per_atom": 63, "magnetic_order": "none"}, "notes_on_the_results": {"notes": ["The parameters are for atoms at rest. Velocities are for the γ ray of 77.3 keV. The splitting has the sign of eQVzz, for the ground level's tabulated quadrupole moment Q of +547 mb (Stone, IAEA, INDC(NDS)-0833, 2021).", "At Au the isomer shift comes out as +7.70 mm/s.", "By Löwdin's projections in the DFT code, Au's d orbitals hold 9.71 electrons, and dxy + dx²−y² − (dxz + dyz)/2 − dz² is +0.02, with z along the axis of Vzz. These counts move charge from anions to cations, so they compare only between sites with like neighbours, and to about 0.03 electron. A positive imbalance makes Vzz more positive, but uneven p orbitals, which aren't counted, often outweigh it.", "The isomer shift is against a source in Pt, from the density at the nucleus by a straight line that is fitted to the measured shifts of 12 sites. It misses those by nearly a fifth of their range, so the shift isn't given as a value."]}, "run_times": {"this_property": ["r²SCAN single point with electric field gradients (14 atoms, 320 k-points): 2.5 min on 16 vCPUs (Intel Xeon).", "r²SCAN single point with electric field gradients on a coarser k-mesh as a check (14 atoms, 144 k-points): 2.0 min on 4 vCPUs (Intel Xeon).", "r²SCAN single point (14 atoms, 144 k-points): 30 s on 16 vCPUs (AMD EPYC).", "Together these used 56 vCPU-minutes."]}}